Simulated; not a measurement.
{"formula": "Hf3Zn3N", "space_group": "Fd-3m", "property": "electric field gradients and quadrupole couplings", "method": {"name": "r²SCAN", "program": "dft", "known_error": "In our tests on 74 crystals, 83 quadrupole couplings of various elements lay typically 10% from the measured ones, and within 25% four times in five, though small ones can be far off."}, "notes": ["The gradients are for atoms at rest. Vzz is the tensor's principal value of largest size. A coupling is the size of eQVzz/h, for the isotope's tabulated quadrupole moment Q (Stone, IAEA, INDC(NDS)-0833, 2021). A site's number counts its element's sites in the structure's order.", "Spin–orbit coupling is left out, which can move the gradients at and beside Hf. In our tests it moved some heavy elements' by next to nothing, and Bi's in Bi₂Se₃ by over half."], "caution": "Some of these results are doubtful; see the notes after them.", "values": {"sites": {"Hf": {"Vzz_1e21_V_per_m2": -15.3, "asymmetry": 0.35, "isotope": "177Hf", "quadrupole_coupling_size_MHz": 1244, "highest_NQR_line_MHz": 263}, "Zn1": {"Vzz_1e21_V_per_m2": 1.36, "asymmetry": 0.0, "isotope": "67Zn", "quadrupole_coupling_size_MHz": 4.01, "highest_NQR_line_MHz": 1.2}, "Zn2": {"Vzz_1e21_V_per_m2": -0.69, "asymmetry": 0.0, "isotope": "67Zn", "quadrupole_coupling_size_MHz": 2.04, "highest_NQR_line_MHz": 0.611}, "N": {"Vzz_1e21_V_per_m2": -0.67, "asymmetry": 0.0, "Vzz_axis": "along ⟨111⟩", "isotope": "14N", "quadrupole_coupling_size_MHz": 0.334, "highest_NQR_line_MHz": 0.25}}}, "structure": {"origin_choice": 2, "cell": {"a": 11.942}, "sites": [["Hf", "48f", 0.4385, 0.125, 0.125], ["Zn", "16c", 0, 0, 0], ["Zn", "32e", 0.2066, 0.2066, 0.2066], ["N", "16d", 0.5, 0.5, 0.5]], "relaxed_in": "r²SCAN", "starting_structure": "a calculated one from the Materials Project"}, "ground_state": {"method": "r²SCAN", "program": "dft", "energy_above_hull_meV_per_atom": 0, "magnetic_order": "none"}, "notes_on_the_results": {"notes": ["Among the atoms of N, Vzz lies along 4 different directions.", "By Löwdin's projections, N's p orbital along the axis of Vzz holds 1.41 electrons, and the two across it 1.39 each on average. These counts move charge from anions to cations, so they compare only between sites with like neighbours, and to about 0.03 electron. In our tests an imbalance of under 0.2 electron followed the gradient poorly.", "At Hf, Zn1 and Zn2, a coarser mesh of k-points may change the gradient by up to a quarter, or by 0.04 × 10²¹ V/m² where it is small."]}, "run_times": {"this_property": ["r²SCAN single point with electric field gradients (28 atoms, 6×6×6 k-mesh): 14 s on 16 vCPUs (AMD EPYC).", "r²SCAN single point with electric field gradients (28 atoms, 5×5×5 k-mesh): 29 s on 4 vCPUs (AMD EPYC).", "r²SCAN single point (28 atoms, 6×6×6 k-mesh): 36 s on 16 vCPUs (AMD EPYC).", "Together these used 15 vCPU-minutes."]}}